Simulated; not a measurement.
{"formula": "Al2O3", "space_group": "C2/c", "property": "relaxed structure and formation energy", "method": {"name": "r²SCAN", "program": "dft", "known_error": "On oxides and halides in our tests, it missed measured formation enthalpies by 0.07 eV per atom and volumes by 1% on average. Its competing phases and elements may have used any of our builds. Put on one zero, their energies agreed within 0.13 meV per atom in nine of ten, but about one magnetic run in fifty ended in another state."}, "notes": ["A learned potential took the relaxation's first steps, and DFT finished it. No distortion of lower symmetry was looked for, except any that an order of spins or orbitals brings, so the crystal may be unstable against one.", "The hull is built from a list of measured and predicted phases of these elements, in the same method. Most of those were relaxed by a learned potential and then loosely by DFT, which in a few left the potential's cell as it was.", "A label such as O1 counts that element's sites, in the structure's order.", "The formation energy is relative to fcc Al and O₂ molecules.", "The gap in r²SCAN is typically 20 to 30% too narrow, by our tests."], "values": {"formation_energy_eV_per_atom": -3.168, "energy_above_hull_meV_per_atom": 141, "cohesive_energy_eV_per_atom": 6.31, "band_gap_eV": 5.43, "gap_is_direct": true, "least_direct_gap_eV": 5.43, "density_g_per_cm3": 2.93, "volume_Å3_per_atom": 11.56, "magnetic_order": "none", "dimensions_of_bonding": 3, "is_polar": false, "nearest_neighbours_Å": {"Al–O": 1.76}, "neighbours": {"Al": "5 O at 1.76 to 1.99 Å [distorted AlO₅ trigonal bipyramid]", "O1": "4 Al (2 at 1.86 and 2 at 1.99 Å)", "O2": "3 Al (2 at 1.76 and 1 at 1.88 Å)"}, "shortest_distances_of_other_pairs_Å": {"Al–Al": 2.67}, "lowest_mixture_of_other_formulas": [{"formula": "Al5O8", "space_group": "P6_3mc", "share_of_atoms": 0.975, "formation_energy_eV_per_atom": -3.071, "structure_is_from": "the Materials Project"}, {"formula": "Al", "share_of_atoms": 0.025}], "energy_above_that_mixture_meV_per_atom": -173}, "measured": ["Measured on Al2O3 (phase not stated): band gap 8.85 eV (perpendicular orientation).", "Measured on Al2O3 (hR10, R-3c): band gap 8.7 eV (ceramic, >99% purity).", "Measured on Al2O3 (phase not stated): band gap 8.8 eV.", "Measured on Al2O3 (α, R-3c): band gap 8.7 eV (single crystal).", "Measured on Al2O3 (corundum, R-3c): band gap 9.1 eV (300 K, normal-incidence specular reflectance).", "Measured on Al2O3 (phase not stated): cohesive energy 6.386 eV per atom (heats of formation).", "Measured on Al2O3 (phase not stated): cohesive energy 6.33 eV per atom (atomization enthalpy at 298 K, from measured heats, thermochemical cycle).", "Measured on Al2O3 (phase not stated): cohesive energy 3081.9 kJ/mol (atomization enthalpy from thermochemical formation enthalpies).", "Measured on Al2O3 (phase not stated): density 4 g/cm³ (fiber).", "Measured on Al2O3 (phase not stated): density 3.9 g/cm³ (fiber).", "Measured on Al2O3 (α, R-3c): density 3.97 g/cm³ (theoretical density).", "Measured on Al2O3 (α, R-3c): formation enthalpy -1675.7 kJ/mol.", "Measured on Al2O3 (corundum, R-3c): formation enthalpy -1675.7 kJ/mol (single crystal, 298.15 K, combustion calorimetry).", "Measured on Al2O3 (corundum (α), R-3c): formation enthalpy -399.09 kcal/mol (298 K).", "Measured on Al2O3 (R-3c): volume 8.47 Å³/atom (300 K, diffraction).", "Measured on Al2O3 (R-3c): volume 8.47 Å³/atom (diffraction).", "Measured on Al2O3 (R-3c): volume 8.49 Å³/atom (298 K, diffraction)."], "structure": {"cell": {"a": 8.741, "b": 5.706, "c": 5.091, "beta": 114.39}, "sites": [["Al", "8f", 0.1652, 0.0909, 0.0797], ["O", "4e", 0, 0.0413, 0.25], ["O", "8f", 0.2141, 0.3906, 0.1508]], "relaxed_in": "r²SCAN", "before_relaxation": {"source": "a calculated one from the Materials Project", "space_group": "C2/c", "cell": {"a": 8.867, "b": 5.74, "c": 5.146, "beta": 115.17}, "sites": [["Al", "8f", 0.1654, 0.0926, 0.081], ["O", "4e", 0, 0.0426, 0.25], ["O", "8f", 0.2133, 0.394, 0.145]]}}, "notes_on_the_results": {"notes": ["Through its 5 O, Al shares edges with 4 Al, and corners with 4 Al (Al–O–Al 132 to 164°).", "The crystal lies 141 meV per atom above another structure of this formula, a measured one (COD 2300448) in space group R-3c. That structure has a formation energy of −3.308 eV per atom and 8.5 Å³ per atom, and is listed with 10 atoms in its primitive cell. On its own mesh of k-points, that structure's gap is 7.1 eV in r²SCAN.", "No moments survive from a start with parallel spins.", "The band gap is direct, at Γ. The valence bands are as high at a point near k = (0.16, 0, −0.05), to within 0.01 eV. Here k is in the reciprocal axes of the conventional cell."]}, "run_times": {"relaxation_and_ground_state": ["The learned potential PET-MAD, first guess at the structure, which DFT may not use (10 atoms): 9 s on 4 vCPUs (Intel Xeon).", "r²SCAN single point, 2 runs (10 atoms): 12 s (80 k-points, spin-polarised) and 17 s (392 k-points) on 4 vCPUs (Intel Xeon).", "r²SCAN relaxation (10 atoms, 80 k-points, 5 steps): 9 s on 4 vCPUs (Intel Xeon).", "r²SCAN single point with band energies, 2 runs (10 atoms, 80 k-points): 7 s (bands at 16 k-points) and 12 s (bands at 150 k-points) on 4 vCPUs (Intel Xeon).", "Together these used 4.4 vCPU-minutes."]}}